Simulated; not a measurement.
{"formula": "Ca3ZrSi2O9", "space_group": "P2_1/c", "property": "relaxed structure and ground state", "method": {"name": "PBE", "program": "dft", "in_general": "The crystal is relaxed with density functional theory in a plane-wave PAW code, using PBE, a GGA functional, with spin. DFT starts from a learned potential's guess (PET-MAD or PET-OMat) where that lies near the starting structure, and from the starting structure too where the guess goes far. A few collinear magnetic orders are tried wherever a moment survives, and the relaxation keeps the starting symmetry unless such an order lowers it. All this is at 0 K, for perfectly ordered crystals, without zero-point energy, spin–orbit coupling, a Hubbard U or long-range dispersion forces."}, "structure": {"cell": {"a": 7.431, "b": 10.303, "c": 10.505, "beta": 91.17}, "sites": [["Ca", "4e", 0.1184, 0.1744, 0.0891], ["Ca", "4e", 0.364, 0.0775, 0.3865], ["Ca", "4e", 0.3726, 0.6967, 0.4008], ["Zr", "4e", 0.1233, 0.5628, 0.1152], ["Si", "4e", 0.1668, 0.6242, 0.682], ["Si", "4e", 0.4018, 0.1357, 0.8101], ["O", "4e", 0.0844, 0.0037, 0.2516], ["O", "4e", 0.0948, 0.11, 0.5104], ["O", "4e", 0.107, 0.7355, 0.2426], ["O", "4e", 0.1411, 0.6213, 0.5292], ["O", "4e", 0.3053, 0.4987, 0.2634], ["O", "4e", 0.3418, 0.6072, 0.0164], ["O", "4e", 0.3566, 0.2344, 0.2258], ["O", "4e", 0.3795, 0.168, 0.9599], ["O", "4e", 0.3832, 0.6056, 0.726]], "relaxed_in": "PBE", "starting_structure": "a measured one from the Crystallography Open Database", "before_relaxation": {"space_group": "P2_1/c", "cell": {"a": 7.36, "b": 10.177, "c": 10.451, "beta": 90.87}, "sites": [["Ca", "4e", 0.1198, 0.1744, 0.0884], ["Ca", "4e", 0.3699, 0.0807, 0.3845], ["Ca", "4e", 0.3753, 0.693, 0.4006], ["Zr", "4e", 0.1245, 0.5629, 0.1148], ["Si", "4e", 0.166, 0.624, 0.6811], ["Si", "4e", 0.4, 0.135, 0.8074], ["O", "4e", 0.0825, 0.0033, 0.2541], ["O", "4e", 0.0976, 0.1113, 0.5056], ["O", "4e", 0.1069, 0.7366, 0.2432], ["O", "4e", 0.1391, 0.6206, 0.531], ["O", "4e", 0.3119, 0.501, 0.2603], ["O", "4e", 0.3404, 0.609, 0.0117], ["O", "4e", 0.3557, 0.2356, 0.2253], ["O", "4e", 0.3791, 0.1636, 0.9566], ["O", "4e", 0.3824, 0.6058, 0.7243]]}}, "values": {"volume_Å3_per_atom": 13.4, "density_g_per_cm3": 3.4, "formation_energy_eV_per_atom": -3.125, "band_gap_eV": 4.59, "least_direct_gap_eV": 4.68, "magnetic_order": "none"}, "measured": ["Measured at an unlisted temperature: a = 7.360 Å, b = 10.177 Å, c = 10.451 Å and β = 90.87° (Journal of Solid State Chemistry, 1995; COD 9012205). The relaxed volume is 2.7% larger. In the measured cell, the relaxed fractional coordinates put every atom within 0.07 Å of its measured place."], "notes_on_the_results": {"notes": ["Relaxed Ca₃ZrSi₂O₉: space group P2_1/c, 60 atoms in the primitive cell, 13.40 Å³ per atom, 3.40 g/cm³", "Neighbours: Ca1 has 7 O (6 at 2.34 to 2.54 and 1 at 3.12 Å). Ca2 has 8 O at 2.34 to 3.06 Å. Ca3 has 7 O at 2.34 to 2.74 Å. Zr has 6 O at 2.00 to 2.23 Å [ZrO₆ octahedron, uneven bonds, angles 78 to 104°]. Si1 and Si2 have 4 O at 1.61 to 1.68 Å [SiO₄ tetrahedron, angles 99 to 117°]. O1 and O3 have 1 Si at 1.63 to 1.64 Å, 1 Zr at 2.19 to 2.23 Å (Si–O–Zr 117 to 142°) and 2 Ca at 2.47 to 2.60 Å. O2 has 2 Zr at 2.10 and 2.13 Å (101° apart) and 2 Ca at 2.38 and 2.43 Å. O4 has 1 Si at 1.61 Å and 3 Ca (2 at 2.34 and 1 at 3.12 Å). O5 has 1 Si at 1.63 Å, 1 Zr at 2.14 Å (Si–O–Zr 138°) and 2 Ca at 2.54 and 3.06 Å. O6 has 1 Zr at 2.00 Å and 3 Ca (1 at 2.35, 1 at 2.37 and 1 at 2.41 Å). O7 has 1 Si at 1.64 Å and 3 Ca (2 at 2.34 and 1 at 2.47 Å). O8 has 1 Si at 1.62 Å and 3 Ca (1 at 2.35, 1 at 2.39 and 1 at 2.73 Å). O9 has 2 Si at 1.67 and 1.68 Å (146° apart) and 2 Ca at 2.54 and 2.74 Å. The shortest Ca–Si distance is 3.08 Å, Si–Si 3.21 Å, Zr–Zr 3.27 Å, Zr–Si 3.31 Å, Ca–Zr 3.35 Å and Ca–Ca 3.48 Å.", "Formation energy: −3.125 eV per atom, from fcc Ca (space group Fm-3m), hcp Zr (space group P6_3/mmc), Si (space group Fd-3m) and O₂ molecules.", "Magnetism: no moments survive from a start with parallel spins.", "Band gap (PBE): 4.59 eV, indirect, from a point near k = (0.5, 0.24, 0) to Γ. The least direct gap is 4.68 eV, at a point near k = (0.5, 0.33, 0). Here k is in the reciprocal axes of the conventional cell."]}, "run_times": {"this_calculation": ["The learned potential PET-MAD, first guess at the structure, which DFT may not use (60 atoms): 19 s on 4 vCPUs (AMD EPYC).", "PBE single point, 2 runs (60 atoms): 37 s (12 k-points, spin-polarised) and 54 s (54 k-points) on 16 vCPUs.", "PBE relaxation (60 atoms, 12 k-points, 7 steps): 14 s on 16 vCPUs (AMD EPYC).", "PBE single point with band energies, 2 runs (60 atoms, 12 k-points): 40 s (bands at 15 k-points) and 52 s (bands at 60 k-points) on 16 vCPUs (Intel Xeon).", "Together these used 54 vCPU-minutes."]}}